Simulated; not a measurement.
{"formula": "Li5ReO6", "space_group": "C2/m", "property": "point defect", "of": {"defect": "Mo on Re's site"}, "method": {"name": "r²SCAN supercell at one k-point, searched from several starting structures in PBEsol, relaxed in VASP, given its energies by single points in our DFT code, corrected for its size, and set against HSE06's band edges", "program": "VASP 6.6.1 for the supercells' structures, with our DFT code for their energies, our DFT code for the band edges and the permittivity, and pydefect 0.10.1 for the correction", "known_error": "Twenty-four acceptors' levels were 0.26 eV from measured ones on average, and mostly too deep; formation energies were 0.5 eV off for Schottky and Frenkel pairs, nearly all in halides, and a like calculation of neutral oxygen vacancies was 0.8 eV off. All those tests but the oxygen vacancies' had VASP's energies for the supercells, and not our DFT code's. The cells weren't relaxed again in our DFT code, which would usually change the energies only slightly. A capture's relaxation and emission peak are more sensitive to that."}, "notes": ["Charges from +3 to −1 were calculated, in a supercell of 96 atoms whose images lie 10.0 Å apart. There, at one mean-value k-point, away from Γ, VASP relaxed 18 defect structures with PBEsol, and then, with r²SCAN, the best at each charge that the defect held. A relaxation stops, often at its first step in the second functional, once it is predicted to gain under 4 meV more in the first or 8 meV in the second, and that gain is counted. One that runs out of steps may have up to 50 meV left. The size correction (after Kumagai and Oba) uses a static permittivity of 18 to 25 by axis.", "Where Mo has a partly filled d or f shell, its levels are less sure, since r²SCAN misplaces such a shell.", "The remaining notes are on the crystal's structure and ground state.", "The gap in r²SCAN is typically 20 to 30% too narrow, by our tests."], "structure": {"cell": {"a": 5.029, "b": 8.676, "c": 4.997, "beta": 110.03}, "sites": [["Li", "2a", 0, 0, 0], ["Li", "4g", 0, 0.3233, 0], ["Li", "4h", 0, 0.1663, 0.5], ["Re", "2d", 0, 0.5, 0.5], ["O", "4i", 0.2717, 0, 0.7266], ["O", "8j", 0.2304, 0.3468, 0.734]], "relaxed_in": "r²SCAN", "starting_structure": "a measured one from the Crystallography Open Database"}, "values": {"host_band_gap_eV": 3.6, "stable_charges": null, "transition_levels": [{"charges": "+3/+1", "above_valence_band_eV": null, "below_conduction_band_eV": null}, {"charges": "+1/-1", "above_valence_band_eV": null, "below_conduction_band_eV": null}], "formation_energy_with_fermi_level_at_valence_band_top_eV": {"+3": null, "+2": null, "+1": null, "0": null, "-1": 2.59}, "formation_energy_with_fermi_level_in_mid_gap_eV": null, "growth_for_these_energies": {"favours_the_defect": "most", "chemical_potentials_from_elements_at_0_K_eV": {"Mo": null, "Re": null}, "in_equilibrium_with": null}, "capture_of_a_carrier": {"charge_before": 0, "captures": "electron", "zero_phonon_line_eV": 2.31, "relaxation_energy_eV": null, "mean_phonon_energy_meV": null, "huang_rhys_factor": null, "classical_barrier_to_nonradiative_capture_eV": null, "emission_peak_if_radiative_eV": null, "emission_width_at_300_K_eV": null}}, "ground_state": {"method": "r²SCAN", "program": "our DFT code", "energy_above_hull_meV_per_atom": 0, "magnetic_order": "none"}, "notes_on_the_results": {"notes": ["Aligned by the mean electrostatic potential, HSE06's valence-band top lies 0.75 eV below r²SCAN's, and its conduction-band bottom 0.28 eV above r²SCAN's, whose gap is 2.57 eV with the supercell's settings. These values leave out spin–orbit coupling, which narrows the ground state's gap by 0.08 eV. Unless it is said below, a deep level stays put while those edges move, so its depth changes by that edge's shift.", "The formation energies and levels are from single points in our DFT code with r²SCAN, at the same k-point, on the structures that VASP relaxed: the perfect cell's and the defect's at charges of +3, +2, +1, 0 and −1. The elements' energies are our DFT code's too, as the chemical potentials are. The structures, the spins, the orbitals that decide which states count and the relaxation that follows a capture are VASP's. So are r²SCAN's own gap and band edges above, and the energy by which the perfect crystal traps a carrier, which therefore compares only roughly with the energies here.", "At a charge of −1, it has 6 O at 1.92 Å, where Re had 6 O at 1.88 Å. At a charge of +1, it has 6 O at 1.79 to 2.08 Å, where Re had 6 O at 1.88 Å, and lies 0.4 Å off the site, and two O have formed a bond of 1.53 Å. At a charge of +3, it has 4 O at 1.76 to 1.83 Å, where Re had 6 O at 1.88 Å (of which 2 O are now 2.22 to 2.52 Å away), and lies 0.4 Å off the site, and one O atom has moved 1.5 Å off its site, and two O have formed a bond of 1.46 Å.", "At a charge of 0 the defect can capture an electron from the conduction-band bottom, which frees 2.31 eV. The energy that the atoms then give to phonons is too sensitive to the small forces that were left on the initial structure, so it isn't given, and nor is what follows from it. Any error in HSE06's gap passes into these energies. This capture is at the level (0/−1), 1.29 eV above the valence-band top and 2.31 eV below the conduction-band bottom. That isn't among the levels above, since the state at a charge of 0 misses being stable by 0.02 eV where it comes nearest. In that state, with one unpaired electron and 66% of the atoms' spin on one O, it has 6 O at 1.82 to 2.14 Å, where Re had 6 O at 1.88 Å. Transitions within Mo's own d or f shells weren't calculated. The electron is taken from its band's edge, though by this method it first traps itself in this crystal, by 0.51 eV, which would lower the zero-phonon line by as much.", "O₂ is taken as no richer than at 1000 K and 1 bar, and all else is at 0 K. With the Fermi level near enough to the valence-band top, or near enough to the conduction-band bottom, its energy is below zero, so it would form until it had pushed the Fermi level back.", "By this method, the last hole at a charge of +3 is bound hardly more deeply, if at all, than one that traps itself in the perfect crystal, which gains 0.87 eV with its self-interaction avoided. So it may belong or pass to the host, and that charge may not be stable. This Mo has no valence electron left to give once the defect's charge is −1, so at +1 and +3 the further holes are on the host's atoms. Only the nearest neighbours are listed, so longer bonds may be left out. HSE06 often makes so wide a gap too narrow, by a few tenths of an eV or, in the widest, by over 2 eV, so levels may lie further from one edge or both than is given, and one just inside the true gap may be missed. The edges' error also passes into the formation energies of charged states, and of those with a shallow or localised carrier.", "With two or more holes, this defect may have a lower structure than the search found, since two O atoms can then bond, and not every pair was tried. So the values that this is likeliest to change aren't given, and the others are for the structures that were found.", "A further or more stable competing phase may rule out the chemical potentials that this study found for its formation energies, so those potentials aren't given. That would shift all its formation energies alike, by up to some tenths of an eV, so some of them aren't given. The transition levels don't depend on the chemical potentials."]}, "run_times": {"this_property": ["Our DFT code, r²SCAN single point (12 atoms, 100 k-points): 5 s on 4 vCPUs (AMD EPYC).", "Our DFT code, HSE06 single point with band energies (12 atoms, 100 k-points, bands at 6 k-points): 57 s on 16 vCPUs (Intel Xeon).", "Our DFT code, r²SCAN single point with band energies (12 atoms, 6×6×6 k-mesh, bands at 4 k-points): 5 s on 4 vCPUs (AMD EPYC).", "Our DFT code, r²SCAN DFPT Γ-point phonons, permittivity and Born charges with their ground state (12 atoms, 135 k-points, further k-points of its own for the field's response): 17 s on 16 vCPUs (AMD EPYC).", "pydefect, finite-size charge corrections, 21 runs: 2 to 3 s each on 4 vCPUs, summing to 50 s.", "Our DFT code, r²SCAN single point, 6 runs (96 atoms, 1 k-point): from 26 s (charged cell) to 91 s (spin-polarised) on 4 vCPUs (Intel Xeon), summing to 5.2 min.", "Its runs, timed or not, include those on the perfect crystal, and any on an element, but not those behind its hull of competing phases."]}}